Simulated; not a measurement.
{"formula": "Y6P3Se2S", "space_group": "C2/m", "property": "plasma frequency and Fermi velocity", "method": {"name": "r²SCAN", "program": "The DFT code and BoltzTraP2 26.3.1", "known_error": "In our tests on 28 metals, its plasma frequencies missed the measured ones by 13% in the median and were mostly too high, most of all in the magnets Fe and FeSn, at 1.7 and 2.6 times the measured."}, "notes": ["BoltzTraP2 interpolated the bands from 12178 irreducible k-points. The sums over the Fermi surface are at 300 K, without spin–orbit coupling. The plasma frequency is Drude's, unscreened. All electrons are taken to have one mean free path λ, which isn't calculated. Correlations that make electrons heavier are left out."], "structure": {"cell": {"a": 17.586, "b": 4.005, "c": 8.081, "beta": 103.93}, "sites": [["Y", "4i", 0.1617, 0, 0.0958], ["Y", "4i", 0.1684, 0, 0.5705], ["Y", "4i", 0.4952, 0, 0.7545], ["P", "2a", 0, 0, 0], ["P", "4i", 0.3327, 0, 0.6656], ["Se", "4i", 0.3336, 0, 0.1665], ["S", "2c", 0, 0, 0.5]], "relaxed_in": "r²SCAN", "starting_structure": "a calculated one from the Alexandria database"}, "values": {"plasma_frequency_eV": 4.36, "rms_fermi_velocity_1e5_m_per_s": 7.21, "resistivity_times_mean_free_path_1e-16_ohm_m2": 19.5, "lowest_plasma_frequency_eV": 3.78, "highest_plasma_frequency_eV": 4.74, "resistivity_times_mean_free_path_along_best_axis_1e-16_ohm_m2": 17.1, "resistivity_times_mean_free_path_along_worst_axis_1e-16_ohm_m2": 24.8}, "ground_state": {"method": "r²SCAN", "program": "dft", "energy_above_hull_meV_per_atom": 4, "magnetic_order": "none"}, "notes_on_the_results": {"notes": ["The plasma frequency is 4.74 eV at 10° from [101], 4.51 along b and 3.78 at 22° from c, with a root mean square of 4.36. On their own k-mesh, these sums have 0.32 states per eV and atom at the Fermi level.", "The resistivity times λ is 17.1 × 10⁻¹⁶ Ω m² at 12° from [101], 18.2 along b and 24.8 at 25° from c, with a harmonic mean of 19.5."]}, "run_times": {"this_property": ["r²SCAN single point with band energies, 19 runs (12 atoms, 160 k-points): from 11 s (bands at 86 k-points) to 60 s (bands at 1,739 k-points) on 16 vCPUs, summing to 11 min.", "BoltzTraP2, band interpolation and Boltzmann transport, 4 runs (12 atoms, 5 bands): from 7 s (614 irreducible k-points) to 16 s (1,513 irreducible k-points) on 4 vCPUs (AMD EPYC), summing to 40 s.", "BoltzTraP2, band interpolation and Boltzmann transport, 2 runs (12 atoms, 5 bands): 48 s (4,521 irreducible k-points) and 9.2 min (12,178 irreducible k-points) on 32 vCPUs.", "Together these used 8.4 vCPU-hours."]}}